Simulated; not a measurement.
{"formula": "CrSbS4", "space_group": "C2/m", "property": "electronic permittivity and Born charges", "method": {"name": "HSE06 perturbation theory, with the ions held, on the structure from r²SCAN+rVV10, in its magnetic order", "program": "dft", "known_error": "In our tests of HSE06 on 15 magnetic insulators, beside four in which it gave no value or didn't finish, the electronic permittivity was typically 6% from the measured one, and no crystal's mean error was much over 10%, except in two compounds of Eu, whose values were 20 and 51% too high, but no tested crystal was made of layers or chains."}, "notes": ["The indices and the reflectance, at normal incidence, hold well below the gap and above the vibrations, and the polarisability is by Clausius and Mossotti's relation. A single permittivity is a mean over directions, and the single index and the reflectance follow from the mean electronic permittivity. The principal indices are listed lowest first, and the birefringence is their spread.", "Tensors have x along a and y in the plane of a and b, and a Born tensor is that of the atom at its site's listed position, with a row for each direction of the field. An element's sites are numbered in the structure's order.", "The structure's stability wasn't tested in HSE06.", "The values leave out spin–orbit coupling.", "The remaining notes are on the crystal's structure and ground state.", "Without a U, the gap in r²SCAN+rVV10 of a compound with moments on an open d shell can be several times too narrow.", "r²SCAN+rVV10 can choose the wrong magnetic order, or give one to a crystal that really has none."], "caution": "Some of these results are doubtful; see the notes after them.", "structure": {"cell": {"a": 11.88, "b": 3.547, "c": 6.092, "beta": 99.84}, "sites": [["Cr", "2a", 0, 0, 0], ["Sb", "2d", 0, 0.5, 0.5], ["S", "4i", 0.1228, 0, 0.3585], ["S", "4i", 0.3854, 0, 0.1198]], "relaxed_in": "r²SCAN+rVV10", "starting_structure": "a calculated one from the Alexandria database"}, "values": {"electronic_permittivity": 7.64, "refractive_index": 2.76, "principal_refractive_indices": [2.235, 2.976, 3.012], "birefringence": 0.777, "reflectance_below_the_gap": 0.22, "electronic_polarisability_Å3_per_formula_unit": 20.8, "electronic_permittivity_tensor": [[5.16, 0, -0.8], [0, 8.86, 0], [-0.8, 0, 8.91]], "born_charges_e": [{"site": "Cr", "mean": 1.87, "tensor": [[0.61, 0, -0.33], [0, 2.91, 0], [-0.34, 0, 2.1]]}, {"site": "Sb", "mean": 4.32, "tensor": [[1.89, 0, -0.79], [0, 5.96, 0], [-1.0, 0, 5.12]]}, {"site": "S1", "mean": -1.7, "tensor": [[-0.61, 0, 0.34], [0, -2.38, 0], [0.18, 0, -2.1]]}, {"site": "S2", "mean": -1.4, "tensor": [[-0.63, 0, 0.22], [0, -2.05, 0], [0.49, 0, -1.51]]}]}, "ground_state": {"method": "r²SCAN+rVV10", "program": "dft", "energy_above_hull_meV_per_atom": 19, "magnetic_order": "antiferromagnetic"}, "notes_on_the_results": {"notes": ["Those differ slightly, which adds to the error of any difference between the runs, and can by itself fail a check.", "The field's first k-mesh was too coarse, so HSE06's response is from a finer one.", "Light that passes straight through the layers has indices of 2.976 and 3.011, which differ by 0.035.", "Where the gap without exact exchange is narrow or closed, as it is here, HSE06's electronic permittivity can be far off."]}, "run_times": {"this_property": ["HSE06 single point (12 atoms, 36 k-points, spin-polarised): 27 s on 16 vCPUs (Intel Xeon).", "HSE06 DFPT permittivity and Born charges with their ground state (12 atoms, 36 k-points, spin-polarised): 15 min on 32 vCPUs (AMD EPYC).", "PBEsol+U single point, 12 runs (12 atoms, spin-polarised): from 6 s (24 k-points, light settings) to 14 s (48 k-points) on 4 vCPUs, summing to 1.9 min.", "PBEsol+U single point (12 atoms, 192 k-points, spin-polarised): 7 s on 16 vCPUs (AMD EPYC).", "PBEsol+U search for the lowest filling of the orbitals, 2 runs (12 atoms, 15 k-points, spin-polarised, light settings): 4 to 5 s each on 4 vCPUs.", "PBEsol+U single point with band energies, 2 runs (12 atoms, 192 k-points, spin-polarised): 8 s (bands at 21 k-points) and 17 s (bands at 168 k-points) on 16 vCPUs (AMD EPYC).", "HSE06 DFPT permittivity and Born charges with their ground state (12 atoms, 144 k-points, further k-points of its own for the field's response, spin-polarised): 21 min on 32 vCPUs (Intel Xeon).", "Together these used 19 vCPU-hours."]}}